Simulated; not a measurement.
{"title": "Cl* + H* → HCl(g), at two neighbouring top atoms (Si–Cl and Ge–H) on otherwise H-covered Si(111)", "sort": "recombinative desorption", "process": "epitaxy on Si from the vapour, or its doping, pretreatment or contamination", "equation": "Cl* + H* → HCl(g)", "surface": "H-covered Si(111): unreconstructed. Each dangling bond bears H, except at the reacting site. The site is two neighbouring top atoms (Si and Ge), of which the first bears Cl and the second H. In the equation, * marks a group on the surface.", "series": [{"series": "recombinative desorption, as the face changes (reaction: Cl* + H* → HCl(g); crystal: Si; cover of the other sites: H; site's atoms: Si and Ge)", "what_changes": "the face", "here": "(111), at two neighbouring top atoms (Si–Cl and Ge–H)"}, {"series": "recombinative desorption, as the reaction changes (crystal: Si; face: (111); cover of the other sites: H; site: two neighbouring top atoms; site's atoms: Si and Ge)", "what_changes": "the reaction", "here": "Cl* + H* → HCl(g), at two neighbouring top atoms (Si–Cl and Ge–H)"}, {"series": "recombinative desorption, as the site's atoms change (reaction: Cl* + H* → HCl(g); crystal: Si; face: (111); cover of the other sites: H; site: two neighbouring top atoms)", "what_changes": "the site's atoms", "here": "at two neighbouring top atoms (Si–Cl and Ge–H)"}], "method": {"slab": "The slab has 8 atomic layers, and was built at the bulk's r²SCAN+rVV10 lattice constants. Its lowest two layers are held, as is the underside's ending of H. The top's reconstruction and cover were chosen, and weren't tested against others. For this record DFT relaxed all but the 27 held atoms of the slab's 90 (GeSi₇₁H₁₇Cl), in a periodic cell of 11.53 by 11.53 Å at 120° (1.15 nm²) that is 30 Å high.", "dft": "Plane-wave PAW DFT in our DFT code, with a cutoff of 510 eV (around which the plane waves fade out), a 2×2 mesh of k-points shifted from Γ by 0.5 and 0.5 of a step, Gaussian smearing of 0.02 eV and a dipole correction. Each gas is one molecule in a box, at the same cutoff. Structures were converged on r²SCAN+rVV10's own forces, to 0.03 eV/Å unless a doubt says otherwise, by our optimiser, in which a learned potential only chooses the next point. Each energy is then a single point with a search for lower electronic states, magnetic ones included. The values in HSE06-D3(BJ), rev-vdW-DF2 and RPBE are such single points on r²SCAN+rVV10's structures, and not those methods' own minima or saddles. RPBE has no dispersion term, so can put a state that dispersion binds, as it does a large adsorbed molecule, far too high.", "search": "Paths were searched with the potential PET-MAD (PET-MAD-S 1.6, learned from r²SCAN without spin), with D3(BJ) added. From 1 choice of reacting atoms it relaxed 95 poses with the bonds half made, tried to climb from 1 of them to saddles, and drove the bonds from 10 other starts, and found 10 paths, repeats included. 2 of the lowest paths were then tried in DFT. The record gives one that runs downhill from the gas if there is one, and otherwise the lowest, preferring those without side reactions. Each saddle has a negative curvature in DFT, and was followed down on both sides. A lower path, or another reaction altogether, may exist.", "zero_point_terms": "They are harmonic, from the vibrations of 9 atoms at and around the reacting bonds, with all the others held. Each is for r²SCAN+rVV10's own states, and needn't suit a method whose value is between others."}, "known_errors": ["This sort of step missed our check against measurements. Against 6 measured barriers to the desorption of H₂ from Si, Ge and diamond, and of HCl and HBr from Ge, with zero-point terms added and the lowest of our mechanisms for each, r²SCAN+rVV10 was off by 0.33 eV on average (15% of their mean size), and too high in 4. On the same structures the error was 0.34 eV (15%) in HSE06-D3(BJ), 0.43 eV (19%) in rev-vdW-DF2, 0.49 eV (21%) in RPBE. Of 8 differences over 0.3 eV between those cases, r²SCAN+rVV10 had the right sign in 8, and was off by 0.63 eV (39%) on average. Most of the references rest on desorption peaks with an assumed prefactor, and are uncertain by about 15%. The largest misses, on diamond, are each for one mechanism. ", "In 94 random steps of this kind, a second search with two to four times the tries found a path more than 0.1 eV lower, or one with no barrier, in 6, where barriers averaged 1.0 eV. Six slower ones hadn't ended, and neither search can find a mechanism that wasn't among its routes.", "On our structures, mostly of non-metals, VASP's single points repeated 133 of r²SCAN+rVV10's barriers to 0.008 eV on average (1% of their mean size), and 159 reaction energies to 0.012 eV (1%). A finer k-mesh moved such values by under 0.01 eV on average (under 1%), and by 0.17 eV at most.", "Energies are electronic ones, extrapolated to no smearing, with no zero-point, thermal or entropy terms and no spin–orbit coupling. They hold for this slab and coverage, and the slab's size wasn't varied for this case."], "doubts": ["Some of these results are doubtful; see the notes after them."], "reacting_bonds": {"site_and_mechanism": "the two groups join and leave", "bonds_to_form": ["Cl90–H89"], "bonds_to_break": ["Ge1–H89"], "bonds_free_to_break_or_stay": ["Si5–Cl90"]}, "outcome": "One saddle was found on the path. The path's largest rise is from the surface before the step to the products apart.", "values": [{"quantity": "barrier", "definition": "The energy of the saddle less that of the surface before the step.", "eV": {"r²SCAN+rVV10": 2.7, "HSE06-D3(BJ)": 2.68, "rev-vdW-DF2": 2.39, "RPBE": 2.4}, "agreement": "The slab's 3 methods with dispersion span 0.31 eV, or 11% of r²SCAN+rVV10's value.", "zero_point_term_to_add_eV": {"r²SCAN+rVV10": -0.04}}, {"quantity": "reverse barrier", "definition": "The energy of the saddle less that of the path's end.", "eV": {"r²SCAN+rVV10": 0.03, "HSE06-D3(BJ)": 0.03, "rev-vdW-DF2": 0.04, "RPBE": 0.03}, "agreement": "The slab's 3 methods with dispersion span 0.01 eV.", "zero_point_term_to_add_eV": {"r²SCAN+rVV10": -0.01}}, {"quantity": "largest rise", "definition": "Each method's own largest rise from one state to a later one, between the reactants and the products, among the states that it calculated. In r²SCAN+rVV10 it's from the surface before the step to the products apart.", "eV": {"r²SCAN+rVV10": 2.93, "HSE06-D3(BJ)": 2.92, "rev-vdW-DF2": 2.86, "RPBE": 2.45}, "agreement": "The slab's 3 methods with dispersion span 0.07 eV, or 2% of r²SCAN+rVV10's value.", "zero_point_term_to_add_eV": {"r²SCAN+rVV10": -0.07}}, {"quantity": "reaction energy", "definition": "The energy of the products apart less that of the surface before the step. It's negative where the step releases energy. The surface after is the lowest of 3 relaxed forms.", "eV": {"r²SCAN+rVV10": 2.93, "HSE06-D3(BJ)": 2.92, "rev-vdW-DF2": 2.86, "RPBE": 2.45}, "agreement": "The slab's 3 methods with dispersion agree on the sign, and span 0.07 eV, or 2% of r²SCAN+rVV10's value. RPBE, without dispersion, has the same sign as r²SCAN+rVV10.", "zero_point_term_to_add_eV": {"r²SCAN+rVV10": -0.07}}, {"quantity": "reaction energy before anything leaves", "definition": "The energy of the path's end less that of the surface before the step.", "eV": {"r²SCAN+rVV10": 2.67, "HSE06-D3(BJ)": 2.65, "rev-vdW-DF2": 2.36, "RPBE": 2.37}, "agreement": "The slab's 3 methods with dispersion agree on the sign, and span 0.31 eV, or 12% of r²SCAN+rVV10's value. RPBE, without dispersion, has the same sign as r²SCAN+rVV10.", "zero_point_term_to_add_eV": {"r²SCAN+rVV10": -0.03}}, {"quantity": "desorption energy of what leaves", "definition": "The energy of the products apart less that of the path's end. It includes the surface's relaxation afterwards, and no barrier to it was searched for.", "eV": {"r²SCAN+rVV10": 0.26, "HSE06-D3(BJ)": 0.28, "rev-vdW-DF2": 0.5, "RPBE": 0.08}, "agreement": "The slab's 3 methods with dispersion agree on the sign, and span 0.24 eV, or 92% of r²SCAN+rVV10's value. RPBE, without dispersion, has the same sign as r²SCAN+rVV10.", "zero_point_term_to_add_eV": {"r²SCAN+rVV10": -0.04}}], "rate_constants": {"about": "log₁₀ of rates in s⁻¹ over one saddle at one site, by harmonic transition-state theory. Each takes its method's energies, and r²SCAN+rVV10's quantum vibrations of the atoms that the zero-point terms cover, with those under 50 cm⁻¹ raised to that. The spread is that of the methods with dispersion. It isn't the whole error, since tunnelling, other paths, anharmonic motion and the other atoms' entropy are left out. None is given where a barrier is too low for the theory, or from a molecule that the method binds by under 3kT. They haven't been checked against measurements, and aren't rates of growth or etching.", "tables": [{"of": "From the surface before the step over the saddle. The products lie above this saddle, so the whole step can be far slower.", "rates": [{"celsius": 400, "log10_per_second": {"r²SCAN+rVV10": -5.9, "HSE06-D3(BJ)": -5.7, "rev-vdW-DF2": -3.6, "RPBE": -3.7}, "spread_in_decades": 2.3}, {"celsius": 600, "log10_per_second": {"r²SCAN+rVV10": -1.3, "HSE06-D3(BJ)": -1.1, "rev-vdW-DF2": 0.5, "RPBE": 0.5}, "spread_in_decades": 1.8}, {"celsius": 800, "log10_per_second": {"r²SCAN+rVV10": 1.7, "HSE06-D3(BJ)": 1.8, "rev-vdW-DF2": 3.1, "RPBE": 3.1}, "spread_in_decades": 1.4}, {"celsius": 1000, "log10_per_second": {"r²SCAN+rVV10": 3.7, "HSE06-D3(BJ)": 3.8, "rev-vdW-DF2": 4.9, "RPBE": 4.9}, "spread_in_decades": 1.2}]}]}, "notes": ["Where two minima follow each other on the path, the saddle between them wasn't located. They can differ in conformation or in bonding."], "states": {"about": "All of these are r²SCAN+rVV10's, unless a key names another method. An atom's number is its place in the cell, and a bonded neighbour is any atom within about 1.3 times the sum of the covalent radii, which at a saddle can be a mere contact. Energies count from the surface before the step, with any arriving gas far away. An imaginary wavenumber is from DFT's curvature along a direction that the optimiser's model gave, so its size is a lower limit. Stiff vibrations are the harmonic ones above 1300 cm⁻¹, of the atoms around the reacting bonds alone. Bader's charges are left out where their basins were doubtful, and on a slab with covalent bonds between like atoms, where their signs can mislead. Löwdin's are on another scale, and are too positive by the electrons that their orbitals miss, as their mean shows. Atoms' moments are Hirshfeld's. A slab's gap and edges are those of the whole thin slab at its k-points, surface states and underside included, so they aren't the material's own. Those points omit Γ, so they can overstate even the slab's gap, and serve only to compare states. Where a molecule has no bound empty level, its LUMO is a state of its box. The dipole is the whole cell's, and is positive where its positive end is on top.", "in_order": [{"state": "the surface before the step", "is": "a minimum", "energy_eV": 0.0, "lengths_Å": {"Cl90–H89": 3.88, "Ge1–H89": 1.54, "Si5–Cl90": 2.09}, "stiff_vibrations_per_cm": [2063], "bonded_neighbours_Å": {"Ge1": "H89 1.54, Si13 2.38, Si10 2.38, Si14 2.38", "Si5": "Cl90 2.09, Si14 2.34, Si18 2.34, Si17 2.35", "H89": "Ge1 1.54", "Cl90": "Si5 2.09"}, "loewdin_charges_e": {"Ge1": 0.03, "Si5": 0.38, "H89": -0.01, "Cl90": -0.25, "mean of all atoms": 0.04}, "gap_eV": {"r²SCAN+rVV10": 1.25, "HSE06-D3(BJ)": 1.67}, "band_edges_from_the_vacuum_eV": {"r²SCAN+rVV10": {"highest_filled": -5.19, "lowest_empty": -3.94}, "HSE06-D3(BJ)": {"highest_filled": -5.43, "lowest_empty": -3.76}}, "dipole_e_Å": -0.14}, {"state": "the path's start", "is": "a minimum", "energy_eV": 0.0, "lengths_Å": {"Cl90–H89": 3.88, "Ge1–H89": 1.54, "Si5–Cl90": 2.09}}, {"state": "the saddle", "is": "a saddle", "energy_eV": 2.7, "lengths_Å": {"Cl90–H89": 1.29, "Ge1–H89": 4.59, "Si5–Cl90": 2.63}, "angles_deg": {"Ge1–H89–Cl90": 68, "Si5–Cl90–H89": 92}, "imaginary_wavenumber_per_cm": 152, "stiff_vibrations_per_cm": [2847], "bonded_neighbours_Å": {"Ge1": "Si14 2.43, Si13 2.43, Si10 2.44", "Si5": "Si14 2.32, Si18 2.33, Si17 2.33, Cl90 2.63", "H89": "Cl90 1.29", "Cl90": "H89 1.29, Si5 2.63"}, "loewdin_charges_e": {"Ge1": -0.25, "Si5": 0.27, "H89": 0.29, "Cl90": 0.01, "mean of all atoms": 0.04}, "gap_eV": {"r²SCAN+rVV10": 0.97, "HSE06-D3(BJ)": 1.38}, "dipole_e_Å": 0.18}, {"state": "intermediate 1", "is": "a minimum", "energy_eV": 2.69, "lengths_Å": {"Cl90–H89": 1.3, "Ge1–H89": 5.19, "Si5–Cl90": 2.63}}, {"state": "the path's end", "is": "a minimum", "energy_eV": 2.67, "lengths_Å": {"Cl90–H89": 1.3, "Ge1–H89": 5.62, "Si5–Cl90": 2.61}, "stiff_vibrations_per_cm": [2764], "bonded_neighbours_Å": {"Ge1": "Si14 2.43, Si13 2.43, Si10 2.44", "Si5": "Si14 2.32, Si18 2.33, Si17 2.33, Cl90 2.61", "H89": "Cl90 1.30", "Cl90": "H89 1.30, Si5 2.61"}, "loewdin_charges_e": {"Ge1": -0.25, "Si5": 0.28, "H89": 0.28, "Cl90": 0.01, "mean of all atoms": 0.04}, "gap_eV": {"r²SCAN+rVV10": 0.99, "HSE06-D3(BJ)": 1.4}, "dipole_e_Å": 0.15}, {"state": "the surface after the step", "is": "a minimum", "bonded_neighbours_Å": {"Ge1": "Si10 2.37, Si14 2.37, Si13 2.37", "Si5": "Si14 2.32, Si18 2.32, Si17 2.33"}, "loewdin_charges_e": {"Ge1": -0.05, "Si5": 0.03, "mean of all atoms": 0.04}, "moments_muB": {"cell": 0.0, "Si5": -0.58, "Ge1": 0.55}, "gap_eV": {"r²SCAN+rVV10": 0.92, "HSE06-D3(BJ)": 1.33}, "band_edges_from_the_vacuum_eV": {"r²SCAN+rVV10": {"highest_filled": -5.02, "lowest_empty": -4.1}, "HSE06-D3(BJ)": {"highest_filled": -5.23, "lowest_empty": -3.9}}, "dipole_e_Å": -0.03}, {"state": "the leaving gas", "is": "a molecule of HCl", "lengths_Å": {"Cl90–H89": 1.28}, "stiff_vibrations_per_cm": [2973], "bonded_neighbours_Å": {"H89": "Cl90 1.28", "Cl90": "H89 1.28"}, "loewdin_charges_e": {"H89": 0.28, "Cl90": -0.19, "mean of all atoms": 0.05}, "homo_lumo_gap_eV": {"r²SCAN+rVV10": 7.78, "HSE06-D3(BJ)": 8.29}}]}, "structures": {"about": "Positions in Å of the reacting groups and the atoms that hold them, with the vacuum along +z. The slab is periodic in its plane, so two bonded atoms may be printed a cell apart. The minima and saddles are r²SCAN+rVV10's.", "the path's start": "Ge1 0.00 2.22 17.69; Si5 1.93 5.55 17.62; Si10 0.00 -0.02 16.90; Si13 -1.94 3.34 16.90; Si14 1.94 3.33 16.89; Si17 -0.01 6.66 16.90; Si18 3.85 6.66 16.89; H89 0.01 2.22 19.23; Cl90 1.93 5.55 19.71", "the saddle": "Ge1 -0.02 2.21 18.17; Si5 1.93 5.50 17.27; Si10 0.00 0.10 16.95; Si13 -1.83 3.26 16.94; Si14 1.82 3.20 16.92; Si17 -0.05 6.67 16.89; Si18 3.89 6.69 16.85; H89 3.21 4.98 19.90; Cl90 2.04 5.53 19.90", "the path's end": "Ge1 -0.02 2.21 18.18; Si5 1.94 5.50 17.28; Si10 0.00 0.09 16.97; Si13 -1.83 3.26 16.94; Si14 1.82 3.20 16.95; Si17 -0.04 6.67 16.87; Si18 3.90 6.67 16.84; H89 2.67 6.88 19.77; Cl90 2.05 5.75 19.88"}, "notes_on_the_results": {"doubts": ["A further relaxation, which began with an unpaired electron on each lone dangling bond, lowered the surface after the step by 0.16 eV in r²SCAN+rVV10, and the values use that form. The way to it wasn't calculated, and any other state with two such bonds may be too high by about as much.", "At the saddle none of the step's own bonds is clearly forming or breaking: each is either well beyond a bond's length or little changed by the unstable mode, in which H89 moves most. So it's either a very loose saddle or that of another motion on the way, such as a group's turning. Values that rest on it are this path's, and a better path may lie lower."]}, "run_times": ["relaxations with the learned potential PET-MAD and D3(BJ) (90 atoms): 24 s on 8 vCPUs (AMD EPYC).", "search for the step's paths with the learned potential PET-MAD and D3(BJ) (90 atoms): 1,389 s on 16 vCPUs (Intel Xeon).", "r²SCAN+rVV10 relaxation in our DFT code, with the learned potential PET-MAD choosing the steps, 6 runs (88 to 90 atoms): 50 to 224 s each on 16 vCPUs (AMD EPYC).", "r²SCAN+rVV10 single point in our DFT code, with a search for lower electronic states, 10 runs (88 to 90 atoms): 76 to 362 s each on 16 vCPUs (AMD EPYC, Intel Xeon).", "r²SCAN+rVV10 search for saddles and their ends in our DFT code, with the learned potential PET-MAD choosing the steps (90 atoms): 8,557 s on 16 vCPUs (AMD EPYC).", "r²SCAN+rVV10 relaxation of a molecule in our DFT code, with the learned potential PET-MAD choosing the steps (2 atoms): 23 s on 8 vCPUs (AMD EPYC).", "r²SCAN+rVV10 single point of a molecule in our DFT code, with a search for lower electronic states (2 atoms): 18 s on 8 vCPUs (Intel Xeon).", "rev-vdW-DF2 single point of a molecule in our DFT code, with a search for lower electronic states (2 atoms): 16 s on 8 vCPUs (Intel Xeon).", "RPBE single point of a molecule in our DFT code, with a search for lower electronic states (2 atoms): 10 s on 8 vCPUs (Intel Xeon).", "HSE06-D3(BJ) single point of a molecule in our DFT code, with a search for lower electronic states (2 atoms): 18 s on 8 vCPUs (Intel Xeon).", "rev-vdW-DF2 single point in our DFT code, with a search for lower electronic states (90 atoms): 73 s on 16 vCPUs (AMD EPYC).", "RPBE single point in our DFT code, with a search for lower electronic states (90 atoms): 43 s on 16 vCPUs (AMD EPYC).", "HSE06-D3(BJ) single point in our DFT code, with a search for lower electronic states (90 atoms): 25 s on one H200.", "rev-vdW-DF2 single points on 3 structures in our DFT code, with a search for lower electronic states (90 atoms): 1,036 s on 16 vCPUs (Intel Xeon).", "RPBE single points on 3 structures in our DFT code, with a search for lower electronic states (90 atoms): 198 s on 16 vCPUs (AMD EPYC).", "HSE06-D3(BJ) single points on 3 structures in our DFT code, with a search for lower electronic states (90 atoms): 1,066 s on 16 vCPUs (AMD EPYC).", "r²SCAN+rVV10 force constants by finite differences in our DFT code, 4 runs (88 to 90 atoms): 578 to 1,996 s each on 16 vCPUs (AMD EPYC).", "r²SCAN+rVV10 force constants by finite differences in our DFT code (2 atoms): 37 s on 8 vCPUs (Intel Xeon)."]}